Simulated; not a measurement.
{"formula": "HoCuSb2", "space_group": "P4/nmm", "property": "electron–phonon coupling and superconductivity", "method": {"name": "Harmonic phonons and their coupling to the electrons by linear response in r²SCAN, without spin–orbit coupling, and then the isotropic Eliashberg equations, with an assumed μ* of 0.13, the conventional value (arXiv:cond-mat/9604124), which we take at the phonons' root mean square energy", "program": "our DFT code", "known_error": "In our tests on 39 superconductors it gave 0.3 to 5.5 times the measured transition temperature, and typically 1.3 times, on 20 its λ was typically 1.5 times the value inferred from experiment, and a few metals that hardly superconduct, or don't, got transitions of up to 12 K, but no crystal in those tests has 4f moments."}, "notes": ["The mesh of phonons stands for a supercell 16 Å wide. The electrons' smearing of 0.4 eV, with which the phonons were calculated, can hide a weak charge-density wave. For the sums over the Fermi surface, the phonons and their coupling were interpolated onto a much denser mesh.", "The 4f moments of Ho, which would break the pairs and could remove any transition, are left out.", "A transition temperature of zero means that none was found down to 0.1 K.", "Our own script gets the gap at 0 K, which is Δ and not 2Δ, from the isotropic transition by Mitrović's fit, the coherence length from that gap, and the penetration depth from λ and the plasma energy, as means over directions for a crystal without defects.", "The remaining notes are on the crystal's structure and ground state.", "Ho is calculated as trivalent, with its 4f electrons held in the core, so their moment and levels are left out. Its PAW file is pslibrary's, regenerated with an added f projector that was set by agreement with VASP.", "The ground state's values with spin–orbit coupling are our DFT code's without it, plus the changes that VASP finds in r²SCAN, since our DFT code can't add it with our PAW files that hold 4f electrons in the core."], "caution": "Some of these results are doubtful; see the notes after them.", "values": {"electron_phonon_coupling_lambda": 0.42, "lambda_by_the_element_that_moves": {"Ho": 0.11, "Cu": 0.09, "Sb": 0.21}, "three_lowest_branches_share_of_lambda_percent": 30, "most_strongly_coupled_share_of_the_zone_that_gives_half_of_lambda_percent": 36, "superconducting_temperature_without_4f_moments_K": 0.21, "superconducting_temperature_at_other_mu_star_without_4f_moments_K": {"0.10": 0.48, "0.16": 0}, "superconducting_temperature_anisotropic_without_4f_moments_K": 0.34, "superconducting_temperature_by_mcmillans_formula_without_4f_moments_K": 0.26, "superconducting_temperature_by_allen_and_dynes_formula_without_4f_moments_K": 0.27, "superconducting_gap_without_4f_moments_meV": 0.032, "london_penetration_depth_without_4f_moments_nm": 46, "coherence_length_without_4f_moments_nm": 4000, "sommerfeld_coefficient_with_phonon_enhancement_mJ_per_K2_per_mol_of_formula_units": 4.0, "states_of_both_spins_at_fermi_level_per_eV_per_atom": 0.3, "plasma_energy_eV": 5.1, "root_mean_square_fermi_speed_1e6_m_per_s": 0.87, "coupling_weighted_logarithmic_mean_phonon_energy_meV": 9.3, "coupling_weighted_root_mean_square_phonon_energy_meV": 12, "lambda_times_mean_square_phonon_energy_meV2": 62, "phonon_energy_below_which_half_of_lambda_lies_meV": 11, "highest_phonon_energy_meV": 22}, "structure": {"origin_choice": 2, "cell": {"a": 4.243, "c": 9.991}, "sites": [["Ho", "2c", 0.25, 0.25, 0.2518], ["Cu", "2a", 0.75, 0.25, 0], ["Sb", "2b", 0.75, 0.25, 0.5], ["Sb", "2c", 0.25, 0.25, 0.8404]], "relaxed_in": "r²SCAN", "starting_structure": "a calculated one from the Materials Project"}, "ground_state": {"method": "r²SCAN", "program": "our DFT code", "energy_above_hull_meV_per_atom": 3, "magnetic_order_without_4f_moments": "none"}, "notes_on_the_results": {"notes": ["The anisotropic transition temperature is from equations that let the gap vary over the Fermi surface, and follow the density of states away from the Fermi level. At a quarter of that temperature, the middle 90% of the states at the Fermi level have gaps of 0.016 to 0.063 meV, a spread of 105% of their mean. With a transition under 1 K, that spread is unsure, and isn't among the values.", "With an eighth of the points on the mesh for the Fermi surface, λ comes out within 1%, and the transition within 0.1 K. The full mesh's density of states is within 3% of the converged one. There were 2 runs, in which the phonons' mesh, the k-points and the Fermi surface's mesh stood for supercells of the following widths. At 12, 36 and 96 Å, the softest phonons depended much on their interpolation, and λ was 0.42. The run at 16, 31 and 94 Å gave this result. At q = (0, 0, 0.5), q = (0.5, 0, 0.5) and q = (0.5, 0.5, 0.5) in the reciprocal axes of the cell that is given, where a distortion would double the primitive cell, the phonons are merely interpolated, so an instability there could be missed."]}, "run_times": {"this_property": ["Our DFT code, r²SCAN single point, 2 runs (8 atoms): 9 s (64 k-points) and 21 s (486 k-points) on 4 vCPUs (Intel Xeon).", "Our DFT code, r²SCAN relaxation (8 atoms, 216 k-points, 2 steps): 15 s on 4 vCPUs (Intel Xeon).", "Our DFT code, r²SCAN DFPT electron–phonon coupling with its ground state, Boltzmann resistivity and Eliashberg equations, 2 runs (8 atoms): 25 min (128 k-points, 16-point q-mesh, 3,456-point fine k- and q-mesh) and 46 min (216 k-points, 8-point q-mesh, 4,096-point fine k- and q-mesh) on 60 vCPUs (Intel Xeon).", "Together these used 71 vCPU-hours."]}}